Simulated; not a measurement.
{"formula": "BaSr3Zn8", "space_group": "P3m1", "property": "orbital make-up of the electronic states", "method": {"name": "r²SCAN, with Löwdin's projections of the states", "program": "our DFT code", "known_error": "In our tests on 61 crystals, our DFT code and VASP agreed within 0.05 eV on a centre and 1 point on a share nine times in ten, but another choice of orbitals often changes a share by 10 to 60% of itself, and typically moves a centre by 0.1 eV, or by 0.3 for an early metal's d and 0.7 for a metal's p."}, "notes": ["Our DFT code projects the states on free atoms' orbitals, made orthogonal by Löwdin's method, and our own script averages over energy, so counts and shares are approximate.", "A shell's centre is the mean energy of the middle 80% of its filled states, over all its element's atoms, and its marks are the means around their 10% and 90% points. Its count includes its share of the bonds, so a formally empty shell has one too.", "In our tests against measurement (in arXiv:1505.05245 and arXiv:2007.11150), r²SCAN put the d states of Zn and Cd 1.6 to 3.2 eV too high.", "Energies are from the Fermi level, and states are counted down to −17 eV. A shell may have gaps between its marks, so its centre is a mean and needn't be a level. Weight in a distant band can pull a mark far out, and the centre too.", "Densities of states are of both spins, and are converged to about 5%, except beside narrow peaks and in dips. Those at the Fermi level are averaged over about 0.1 eV, so beside a steep edge they take in its tail.", "The empty d shells of Ba and Sr are projected on for the shares, and not for the counts.", "The d shells of Ba and Sr are wide enough to take in part of the neighbours' states, so their weight at the Fermi level can be too high.", "These states are calculated without spin–orbit coupling, which would split Ba 5p."], "caution": "Some of these results are doubtful; see the notes after them.", "structure": {"cell": {"a": 5.963, "c": 8.94}, "sites": [["Ba", "1a", 0, 0, 0], ["Sr", "1a", 0, 0, 0.4024], ["Sr", "1b", "1/3", "2/3", 0.5015], ["Sr", "1b", "1/3", "2/3", 0.9019], ["Zn", "1c", "2/3", "1/3", 0.4476], ["Zn", "1c", "2/3", "1/3", 0.9507], ["Zn", "3d", 0.5166, 0.4834, 0.2029], ["Zn", "3d", 0.8152, 0.1848, 0.697]], "relaxed_in": "r²SCAN", "starting_structure": "a calculated one from the Alexandria database"}, "values": {"filled_shells": {"Ba 5p": {"electrons_per_atom": 6.0, "centre_eV": -13.88, "lower_mark_eV": -13.9, "upper_mark_eV": -13.8}, "Zn 3d": {"electrons_per_atom": 10.0, "centre_eV": -7.29, "lower_mark_eV": -7.7, "upper_mark_eV": -6.9}}, "states_at_the_fermi_level_per_eV_per_atom": 0.52, "mean_states_per_eV_per_atom_in_ranges_from_the_fermi_level": {"−1.5 to 0 eV": 0.48, "−0.3 to 0 eV": 0.57, "0 to 0.3 eV": 0.43, "0 to 1.5 eV": 0.44}, "shares_at_the_fermi_level_percent": {"Sr 4d": 37, "Ba 5d": 14, "Zn 3d": 1, "the rest": 47}, "states_at_the_fermi_level_per_eV_per_atom_of_its_element": {"Ba 5d": 0.9, "Sr 4d": 0.78, "Zn 3d": 0.007}}, "ground_state": {"method": "r²SCAN", "program": "our DFT code", "energy_above_hull_meV_per_atom": 56, "magnetic_order": "none"}, "notes_on_the_results": {"notes": ["Within 1.5 eV of the Fermi level the density of states, per eV and atom and averaged over about 0.1 eV, is highest (0.65) at −0.35 eV. Within 1.5 eV of the Fermi level it is lowest (0.16) at the lower end of that range.", "The rest of the states lies in shells that aren't named, such as most elements' outer s, or in no orbital, as between the atoms. At the Fermi level it is so large that the named shells are a poor description. Most metals' empty p shells aren't projected on, so their neighbours' counts and shares take in part of that weight."]}, "run_times": {"this_property": ["Our DFT code, r²SCAN single point with density of states, 2 runs (12 atoms, 196 k-points, 1,352-point k-mesh for the density of states): 77 s to 2.0 min each on 16 vCPUs (Intel Xeon).", "Of these, the runs added for the analysis of the shells (methods run: r²SCAN) used 21 vCPU-minutes.", "Of these, the runs added for the analysis of the Fermi level (methods run: r²SCAN) used 33 vCPU-minutes.", "A calculation may also rest on runs that weren't added for it."]}}